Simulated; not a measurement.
{"molecule": "InEt2(hmds)", "what": "The cross section and rate for the ionisation of (bis(trimethylsilyl)amido)diethylindium (INCA-1) by electrons, with its polarisability, in the gas", "formula": "C10H28InNSi2", "ligands": {"Et": "ethyl", "hmds": "bis(trimethylsilyl)amido"}, "about": "Each species is calculated as one molecule in vacuum, in its lowest form found. Molecules are chosen to fill series, and some have never been made.", "series": ["The ions of In(hmds)X2, in the gas", "The ions of InEt2X, in the gas", "The ions of InEtₙ(hmds), in the gas"], "method": {"structure": "The lowest form found of the neutral, a singlet, from starts that the learned potential OrbMol-v2 proposed. It was relaxed in ωB97X-D3(BJ), in PySCF.", "cross_section": "The binary-encounter-Bethe (BEB) model of Kim and Rudd (Phys. Rev. A 50, 3954), a formula with no fitted constant, on the binding and kinetic energies of Hartree–Fock orbitals from PySCF 2.15.1. Those are in def2-TZVP. The level with the largest share (72%) of the orbital that ωB97X-D3(BJ)'s ion lacks is moved to ωB97M-V's vertical ionisation energy, as is any that lies above that, and the others keep Hartree–Fock's energies, which are often too deep. The rates depend strongly on those levels, so they're rougher than the peak. It's the total over all the ions that a collision gives, but leaves out excitation followed by autoionisation. Orbitals of like energies are listed together. Atoms beyond Ne have that basis uncontracted, and SBKJC core potentials, after Huo and Kim (Chem. Phys. Lett. 319, 576). Ionisation from those cores is left out.", "on_G₀W₀'s_levels": "The same sum, on ωB97X-D3(BJ)'s orbitals in that basis, with their binding energies from PySCF's G₀W₀ (density-fitted, by analytic continuation), and with no level moved. Each estimates a band of the photoelectron spectrum, without spin–orbit coupling, though beyond about 20 eV a real band often breaks up into satellites. Levels that DFT puts deeper than 40 eV only keep DFT's energies, and are marked so. A level's make-up is Löwdin's, in the free atoms' orbitals.", "dipole_and_polarisability": "ωB97M-V without its VV10 term, in PySCF, with all electrons in x2c-TZVPPall and diffuse functions. The polarisability is the electronic part alone, from the dipole in small static fields."}, "checks_against_measurements": ["On 13 measured peak cross sections of main-group molecules (etchants, CO2 and halides of Si, Ga, Ge and Sn), BEB on Hartree–Fock's levels is off by a mean of 1.54 Å² (20.6%), and it misses the limits that were set beforehand (20% in values, 50% in their differences, and 85% of those with the right sign). Its mean signed error is -9.8%, and its largest is 3.71 Å². Its differences between related molecules are 38% off, and 10 of the 11 that are clearly not zero have the right sign. On those 13, BEB on G₀W₀'s levels is off by 22.7%, and misses the limits too. On 7 more (alcohols, oxides of nitrogen and C2H2), which are too few to judge, the two are off by 12.5% and 20.6%, or 16.1% and 19.5% with a rough value for SiMe4.", "The rates, and the cross sections away from the peak, aren't checked.", "On 240 measured photoelectron bands up to 20 eV, of 50 small closed-shell molecules with no metal (matched in order), G₀W₀ is off by a mean of 0.24 eV (1.6%) and at most 1.0 eV, which passes the limit of 3% that was set beforehand. On 58 measured first bands of closed shells, many with heavy atoms, G₀W₀ is off by a mean of 0.15 eV (1.3%) and at most 0.5 eV, which passes the limit of 3% that was set beforehand. Radicals' aren't checked.", "On 16 measured polarisabilities (of hydrides, halides, three metallocenes and OsO4), ωB97M-V is off by a mean of 0.31 Å³ (3.6%), which passes the limit of 6% that was set beforehand, as do its trends. It had no case like this one, so this counts as unchecked."], "vertical_ionisation_energy_eV": {"ωB97M-V": 7.94, "PBE0-D3(BJ)": 7.54, "r²SCAN-D4": 7.31, "B2GP-PLYP-D3(BJ)": 7.93}, "Hartree–Fock_orbitals_[binding_eV,kinetic_eV,electrons]": [[9.0, 37.9, 2, "moved to the ionisation energy"], [10.0, 34.4, 2], [10.1, 37.9, 2], [11.5, 29.6, 4], [11.7, 28.7, 2], [12.3, 29.0, 2], [12.7, 33.8, 2], [13.1, 27.8, 4], [13.2, 30.9, 2], [13.8, 31.8, 4], [14.2, 26.5, 4], [14.4, 25.9, 4], [14.8, 25.1, 8], [15.3, 25.0, 8], [15.7, 23.3, 4], [16.3, 23.0, 6], [18.0, 25.1, 2], [22.2, 35.4, 4], [24.9, 33.0, 8], [25.6, 43.7, 2], [26.2, 31.0, 2], [26.7, 75.3, 4], [27.3, 93.5, 2], [27.5, 120.7, 4], [27.9, 79.0, 4], [29.5, 55.8, 2], [96.8, 89.6, 6], [144.0, 59.7, 2], [304.8, 435.9, 20], [421.1, 601.9, 2]], "BEB_cross_section_Å²": {"8 eV": 0.0124, "10 eV": 0.433, "12 eV": 1.44, "15 eV": 4.68, "20 eV": 13.9, "30 eV": 27.1, "50 eV": 38.0, "70 eV": 40.3, "100 eV": 39.1, "200 eV": 30.9, "500 eV": 18.1, "1000 eV": 11.0}, "its_peak": {"eV": 74, "Å²": 40.3}, "BEB_rate_coefficient_for_Maxwellian_electrons_m³_per_s": {"kT = 2 eV": {"value": 9.6e-16, "with_the_methods'_highest_and_lowest_ionisation_energies": [9.6e-16, 1.2e-15]}, "kT = 3 eV": {"value": 7.5e-15, "with_the_methods'_highest_and_lowest_ionisation_energies": [7.5e-15, 8.3e-15]}, "kT = 5 eV": {"value": 5e-14, "with_the_methods'_highest_and_lowest_ionisation_energies": [5e-14, 5.2e-14]}, "kT = 10 eV": {"value": 2.7e-13, "with_the_methods'_highest_and_lowest_ionisation_energies": [2.7e-13, 2.8e-13]}}, "on_G₀W₀'s_levels": {"G₀W₀_levels_[binding_eV,kinetic_eV,electrons,make-up]": [[8.2, 40.9, 2, "44% C 2p, 42% N 2p"], [9.2, 34.2, 2, "55% C 2p"], [9.2, 39.7, 2, "42% C 2p, 37% N 2p"], [10.6, 30.5, 4, "66% C 2p"], [11.0, 29.4, 2, "59% C 2p"], [11.2, 29.2, 2, "46% C 2p, 21% N 2p"], [11.5, 34.6, 2, "38% C 2p, 35% N 2p"], [12.3, 29.4, 6, "47% C 2p, 39% H 1s"], [12.8, 32.4, 4, "76% C 2p, 20% H 1s"], [13.3, 27.3, 4, "58% C 2p, 39% H 1s"], [13.5, 26.5, 4, "58% C 2p, 38% H 1s"], [13.9, 25.7, 8, "60% C 2p, 34% H 1s"], [14.2, 25.6, 8, "60% C 2p, 32% H 1s"], [14.6, 23.5, 4, "60% C 2p, 26% H 1s"], [15.1, 23.4, 6, "59% C 2p, 26% H 1s"], [16.1, 25.2, 2, "32% C 2p, 31% N 2p"], [19.7, 37.0, 4, "36% C 2s, 36% H 1s"], [21.8, 34.3, 8, "50% C 2s, 37% H 1s"], [22.0, 54.9, 2, "32% C 2s, 24% H 1s"], [22.8, 38.4, 2, "43% C 2s, 29% H 1s"], [22.9, 79.7, 2, "51% In 4d, 24% C 2s"], [23.5, 95.5, 4, "72% In 4d"], [23.7, 115.4, 4, "94% In 4d"], [23.9, 52.2, 2, "48% C 2s, 22% H 1s"], [24.2, 64.2, 2, "39% C 2s, 37% In 4d"], [24.6, 52.6, 2, "46% N 2s"], [84.6, 89.8, 6, "100% In 4p", "DFT's"], [127.7, 60.5, 2, "98% In 4s", "DFT's"], [278.9, 435.5, 20, "99% C 1s", "DFT's"], [390.1, 601.4, 2, "100% N 1s", "DFT's"]], "BEB_cross_section_Å²": {"10 eV": 0.581, "12 eV": 2.14, "15 eV": 7.05, "20 eV": 17.9, "30 eV": 32.7, "50 eV": 44.1, "70 eV": 46.0, "100 eV": 44.2, "200 eV": 34.6, "500 eV": 20.1, "1000 eV": 12.2}, "its_peak": {"eV": 70, "Å²": 46.0}, "BEB_rate_coefficient_for_Maxwellian_electrons_m³_per_s": {"kT = 2 eV": 1.3e-15, "kT = 3 eV": 1e-14, "kT = 5 eV": 6.5e-14, "kT = 10 eV": 3.3e-13}, "agreement": "Its first level, at 8.19 eV, is 3% above ωB97M-V's vertical ionisation energy. Its peak is 14% above that on Hartree–Fock's levels, and its rate at kT = 3 eV is 35% above theirs."}, "in_ωB97M-V": {"dipole_moment_D": 1.42, "mean_polarisability_Å³": 31.5}, "atoms_in_ωB97X-D3(BJ)_Å": "In 0.000 0.000 0.000; C 0.979 -0.102 -2.904; C 0.480 0.918 -1.878; H 1.222 0.366 -3.873; H 1.886 -0.621 -2.552; H 0.229 -0.886 -3.094; H 1.234 1.703 -1.701; H -0.418 1.443 -2.247; C -0.802 -0.439 2.927; C -0.703 0.694 1.903; H -1.181 -0.089 3.903; H 0.177 -0.911 3.105; H -1.473 -1.241 2.580; H -0.028 1.491 2.259; H -1.684 1.177 1.753; C 2.776 -3.443 -0.921; Si 1.850 -2.529 0.430; C 2.782 -0.927 0.808; C 1.880 -3.600 1.969; N 0.283 -2.064 -0.031; Si -1.098 -2.924 -0.518; C -0.840 -3.909 -2.094; C -1.733 -4.106 0.793; C -2.435 -1.626 -0.844; H 3.816 -3.654 -0.622; H 2.797 -2.860 -1.855; H 2.291 -4.407 -1.141; H 3.818 -1.126 1.120; H 2.843 -0.269 -0.078; H 2.309 -0.365 1.633; H 1.377 -4.563 1.784; H 2.914 -3.820 2.285; H 1.361 -3.110 2.807; H -0.091 -4.702 -1.940; H -1.776 -4.392 -2.421; H -0.480 -3.267 -2.913; H -1.916 -3.586 1.746; H -2.673 -4.587 0.477; H -0.998 -4.904 0.986; H -2.137 -0.925 -1.645; H -3.379 -2.089 -1.172; H -2.669 -1.045 0.066", "run_times": ["ωB97X-D3(BJ) relaxations of a neutral species, with its vibrations, and its single points in four functionals and with spin–orbit coupling, and its ions at that structure, its Hartree–Fock orbitals and its dipole in small fields, in PySCF (42 atoms): 3,018 s on 32 vCPUs (AMD EPYC).", "ωB97X-D3(BJ) single points of a neutral and its cation, with the neutral's Hartree–Fock orbitals and G0W0 levels, in PySCF (42 atoms): 1,285 s on 32 vCPUs (AMD EPYC)."]}